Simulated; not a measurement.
{"formula": "PbTe0.371Se0.629", "space_group": "Fm-3m", "property": "random alloy", "of": {"alloy": "PbTe1-xSex", "x": 0.629}, "method": {"name": "r²SCAN+rVV10 on a special quasirandom cell of 70 atoms, at 0 K and without the entropy of mixing; the gap is HSE06's without spin–orbit coupling, self-consistent on one k-point, plus what a dense mesh adds in the end members, and with degenerate band edges averaged", "program": "The DFT code, and icet 4.0 for the arrangement", "known_error": "In our tests on 56 compounds of Tl, Pb or Bi, HSE06 without spin–orbit coupling missed the measured gap by 0.5 eV on average, and was usually too wide; in 15 alloys, mostly of tetrahedral semiconductors, its bowing was 0.2 eV off on average."}, "notes": ["The distances are means over each shared site's 6 nearest atoms.", "The formation energy is relative to fcc Pb, trigonal Te and trigonal Se.", "Our list of phases has no other structure of this formula, so none was compared."], "values": {"band_gap_eV": 0.86, "band_gap_with_spin_orbit_eV": null, "gap_type": "direct", "valence_top_at": "L", "conduction_bottom_at": "L", "bowing_at_this_x_eV": 0.1, "end_members_gaps_in_this_structure_eV": {"PbTe": 1.15, "PbSe": 0.72}, "mixing_energy_meV_per_atom": 13.9, "interaction_parameter_eV_per_shared_site": 0.119, "formation_energy_eV_per_atom": -0.589, "density_g_per_cm3": 8.19, "volume_Å3_per_atom": 30.85, "volume_above_vegards_law_percent": 0.1, "mean_nearest_neighbour_distances_Å": {"Pb–Te": 3.21, "Pb–Se": 3.1}}, "structure": {"cell": {"a": 6.272}, "sites": [["Pb", "4a", 0, 0, 0], [{"Te": 0.371, "Se": 0.629}, "4b", 0.5, 0.5, 0.5]], "relaxed_in": "r²SCAN+rVV10", "starting_structure": "one between the relaxed PbTe and PbSe, both begun in the structure of PbTe, which is a measured one from the Crystallography Open Database"}, "ground_state": {"method": "r²SCAN+rVV10", "program": "dft", "energy_above_hull_meV_per_atom": 14}, "notes_on_the_results": {"notes": ["The gap with spin–orbit coupling has no value, since the coupling may have inverted r²SCAN+rVV10's bands, whose gap is 0.70 eV without it. Taken as it stands, the coupling's change of −0.63 eV would give 0.23 eV.", "The structure is the supercell's average, in PbTe's symmetry, and the atoms lie up to 0.23 Å from its sites. A learned potential took the relaxation's first steps, and DFT finished it."]}, "run_times": {"this_property": ["r²SCAN+rVV10 single point, 7 runs (2 atoms): from 2 s (9×9×9 k-mesh) to 8 s (8×8×8 k-mesh) on 4 vCPUs, summing to 35 s.", "r²SCAN+rVV10 relaxation, 2 runs (2 atoms): 10 s (5×5×5 k-mesh, 5 steps) and 12 s (7×7×7 k-mesh, 4 steps) on 4 vCPUs (Intel Xeon).", "r²SCAN+rVV10 relaxation (70 atoms, 2×2×2 k-mesh, 5 steps): 11 min on 16 vCPUs (AMD EPYC).", "r²SCAN+rVV10 single point with band energies, 6 runs (2 atoms): from 2 s (5×5×5 k-mesh, bands at 47 k-points) to 8 s (5×5×5 k-mesh, bands at 13 k-points) on 4 vCPUs, summing to 23 s.", "r²SCAN+rVV10 single point with band energies (70 atoms, 1 k-point, bands at 4 k-points): 3.5 min on 16 vCPUs (AMD EPYC).", "r²SCAN+rVV10+SOC single point with band energies, 4 runs (2 atoms): from 11 s (35 k-points, bands at 2 k-points) to 38 s (5×5×5 k-mesh, with a search for the band edges) on 4 vCPUs (Intel Xeon), summing to 76 s.", "r²SCAN+rVV10+SOC single point with band energies (70 atoms, 1 k-point, bands at 1 k-point): 38 min on 16 vCPUs (AMD EPYC).", "The learned potential PET-MAD, first guess at the structure, which DFT may not use (2 atoms): 8 s on 4 vCPUs (Intel Xeon).", "The learned potential PET-MAD, relaxations of the shaken end members, with the choice of their supercell (70 atoms): 19 s on 4 vCPUs (Intel Xeon).", "HSE06 single point with band energies, 4 runs (2 atoms, bands at 2 k-points): from 6 s (6×6×6 k-mesh) to 11 s (35 k-points) on 16 vCPUs (AMD EPYC), summing to 35 s.", "icet and the learned potential PET-MAD, search for a special quasirandom structure, and its relaxation to start DFT from (70 atoms): 21 s on 4 vCPUs (Intel Xeon).", "HSE06 single point with unfolded bands (70 atoms, 1 k-point, bands at 1 k-point): 13 min on 32 vCPUs (Intel Xeon).", "Together these used 21 vCPU-hours.", "Of these, the runs added for a random alloy's supercell used 21 vCPU-hours.", "Its runs, timed or not, include those on its pure end members."]}}